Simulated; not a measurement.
{"formula": "Rb4K2BiSb", "space_group": "P-6m2", "property": "Bader charges", "method": {"name": "r²SCAN+rVV10, with Bader's analysis of the density", "program": "our DFT code", "known_error": "In our tests on over 100 crystals, our DFT code's and VASP's mean charges of an element differed by 0.01 e in the median, and by about 0.3 e at most, in perchlorates, where our DFT code's match a calculation with all the electrons."}, "notes": ["A Bader charge is not an oxidation state: in a salt it's usually smaller, and in an alloy it also counts how the atoms share the space.", "Our own script averages the atoms' charges, and gives any maximum of the density on a bond between two like atoms of a non-metal or metalloid to those atoms.", "The values leave out spin–orbit coupling.", "The remaining notes are on the crystal's structure and ground state.", "The ground state's two gaps alone don't show whether spin–orbit coupling has inverted the bands.", "Without spin–orbit coupling, the gap in r²SCAN+rVV10 of a compound of Pb, Bi or Po can be far wider than the real one, as it is in PbTe and Bi₂Te₃.", "With spin–orbit coupling a gap in r²SCAN+rVV10 is usually too narrow, unless the bands are inverted, so it needn't be nearer the real one than the gap without."], "values": {"mean_charges_e": {"Rb": 0.67, "K": 0.69, "Bi": -2.01, "Sb": -2.05}, "mean_basin_volumes_Å3": {"Rb": 36.1, "K": 28.2, "Bi": 84.0, "Sb": 81.3}}, "structure": {"cell": {"a": 6.172, "c": 11.324}, "sites": [["Rb", "2g", 0, 0, 0.3362], ["Rb", "2h", "1/3", "2/3", 0.1681], ["K", "1e", "2/3", "1/3", 0], ["K", "1f", "2/3", "1/3", 0.5], ["Bi", "1a", 0, 0, 0], ["Sb", "1d", "1/3", "2/3", 0.5]], "relaxed_in": "r²SCAN+rVV10", "starting_structure": "a calculated one from the Open Quantum Materials Database"}, "ground_state": {"method": "r²SCAN+rVV10", "program": "our DFT code", "energy_above_hull_meV_per_atom": 3, "magnetic_order": "none"}, "run_times": {"this_property": ["Our DFT code, r²SCAN+rVV10 single point with Bader charges (8 atoms, 144 k-points): 35 s on 4 vCPUs (Intel Xeon)."]}}